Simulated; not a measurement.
{"formula": "AgHgTeI", "space_group": "R3m", "property": "spin–orbit splittings at the band edges", "method": {"name": "r²SCAN with spin–orbit coupling", "program": "dft", "known_error": "In our tests on 11 semiconductors with no atom heavier than tellurium, r²SCAN's split-off energies were typically 5% under the measured ones (in Carrier and Wei, arXiv:cond-mat/0403409), while its gaps are usually too narrow, and its spin splittings have had only one test against measurement (Sakano et al., arXiv:1205.3005)."}, "notes": ["The bands, and so the gap, were made self-consistent with spin–orbit coupling, with no atom moved.", "The remaining notes are on the crystal's structure and ground state.", "r²SCAN+rVV10 puts Cu's and Ag's filled d levels too high, so such a compound's gap is typically 0.6 to 1.1 eV too narrow, and can close.", "With spin–orbit coupling a gap in r²SCAN+rVV10 is usually too narrow, so it needn't be nearer the real one than the gap without."], "values": {"r²SCAN_gap_without_the_coupling_eV": 0.24, "r²SCAN_gap_with_the_coupling_eV": 0.0}, "structure": {"cell": {"a": 4.625, "c": 22.645}, "sites": [["Ag", "3a", 0, 0, 0], ["Hg", "3a", 0, 0, 0.487], ["Te", "3a", 0, 0, 0.1207], ["I", "3a", 0, 0, 0.621]], "relaxed_in": "r²SCAN+rVV10", "starting_structure": "a calculated one from the Alexandria database"}, "ground_state": {"method": "r²SCAN+rVV10", "program": "dft", "energy_above_hull_meV_per_atom": 40, "magnetic_order": "none"}, "notes_on_the_results": {"notes": ["With the coupling any gap is under 0.05 eV in this functional, so there are no band edges to tell of.", "HSE06 with the coupling keeps a gap, of 0.39 eV."]}, "run_times": {"this_property": ["r²SCAN single point, 2 runs (4 atoms): 4 s (64 k-points) and 7 s (256 k-points) on 4 vCPUs (Intel Xeon).", "r²SCAN single point with band energies, 3 runs (4 atoms, 196 k-points): from 9 s (bands at 3 k-points) to 21 s (bands at 98 k-points) on 4 vCPUs (Intel Xeon), summing to 40 s.", "r²SCAN+SOC single point with band energies (4 atoms, 108 k-points, with a search for the band edges over many further k-points): 18 s on 16 vCPUs (Intel Xeon).", "Together these used 8.2 vCPU-minutes."]}}